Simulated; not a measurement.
{"formula": "Mn2Nb3VO12", "space_group": "Pc", "property": "magnetic ground state among collinear orders", "method": {"name": "r²SCAN+U (U = 1.7 eV on Mn and 1 eV on V)", "program": "dft", "known_error": "On oxides and halides with a U in our tests, it told rightly whether a magnet has a net moment or is an antiferromagnet in 158 of 184, missed measured ordered moments by 0.3 μB on average, and gave an order to 10 of 11 that really have none. Its competing phases and elements may have used any of our builds. Put on one zero, their energies agreed within 0.13 meV per atom in nine of ten, but about one magnetic run in fifty ended in another state."}, "notes": ["The moments are spins alone, and a site's is that within a sphere whose radius is about 0.4 of its atom's shortest bond.", "A label such as Mn1 counts that element's sites, in the structure's order.", "In our tests on oxides of divalent Mn or Ni, the gap in r²SCAN with a U was mostly too narrow, by up to 1.8 eV."], "caution": "Some of these results are doubtful; see the notes after them.", "values": {"magnetic_order": "ferrimagnetic", "kind_of_order_is_decided_in_this_method": false, "net_moment_μB_per_formula_unit": 5.0, "magnetisation_T": 0.28, "site_moments_μB": {"Mn1": 4.12, "Mn2": [4.19, -4.19], "Nb3": 0.03, "V": 0.19, "O1": -0.05}, "list_of_orders": [{"order": "the ground state's order (spins opposed in none of the Mn1–Mn1 pairs at 3.25 Å, all of the Mn2–Mn2 pairs at 3.27 Å, all at 4.42 Å, half of the Mn1–Mn2 pairs at 7.42 Å and half at 7.79 Å)", "energy_meV_per_magnetic_atom": -0.2}, {"order": "spins opposed in none of the Mn1–Mn1 pairs at 3.25 Å, none of the Mn2–Mn2 pairs at 3.27 Å, none at 4.42 Å, none of the Mn1–Mn2 pairs at 7.42 Å and all at 7.79 Å", "energy_meV_per_magnetic_atom": -0.2}, {"order": "parallel spins", "energy_meV_per_magnetic_atom": 0}, {"order": "spins opposed in all of the Mn1–Mn1 pairs at 3.25 Å, all of the Mn2–Mn2 pairs at 3.27 Å, all at 4.42 Å, none of the Mn1–Mn2 pairs at 7.42 Å and none at 7.79 Å", "energy_meV_per_magnetic_atom": 5.5}]}, "structure": {"cell": {"a": 14.296, "b": 5.731, "c": 5.009, "beta": 90.3}, "sites": [["Mn", "2a", 0, 0.1811, 0], ["Mn", "2a", 0.4871, 0.3173, 0.4928], ["Nb", "2a", 0.322, 0.1892, 0.9837], ["Nb", "2a", 0.6542, 0.1863, 1.0027], ["Nb", "2a", 0.8341, 0.3136, 0.5057], ["V", "2a", 0.1526, 0.3258, 0.4946], ["O", "2a", 0.0788, 0.1333, 0.3556], ["O", "2a", 0.0913, 0.4016, 0.7906], ["O", "2a", 0.2305, 0.3731, 0.1659], ["O", "2a", 0.2394, 0.1388, 0.6437], ["O", "2a", 0.3871, 0.0957, 0.2998], ["O", "2a", 0.4057, 0.3878, 0.838], ["O", "2a", 0.5727, 0.3861, 0.1516], ["O", "2a", 0.5903, 0.0991, 0.681], ["O", "2a", 0.7392, 0.1247, 0.3301], ["O", "2a", 0.7503, 0.376, 0.83], ["O", "2a", 0.8984, 0.3999, 0.1851], ["O", "2a", 0.9166, 0.1125, 0.6572]], "relaxed_in": "r²SCAN+U (U = 1.7 eV on Mn and 1 eV on V)", "starting_structure": "a calculated one from the Open Quantum Materials Database"}, "ground_state": {"method": "r²SCAN+U", "program": "dft", "energy_above_hull_meV_per_atom": 9}, "notes_on_the_results": {"notes": ["By their coarse meshes of k-points, the list's energies can be several meV off.", "The magnetic order is undecided, since the lowest states are too close to rank with confidence. One of them has opposed spins and no net moment, and the values are for another. Spins are opposed in all of the Mn2–Mn2 pairs at 3.27 Å and in all at 4.42 Å.", "This is the lowest state found from 29 collinear starts. The list's distances and energies, per Mn, are from rougher runs with fewer k-points, on the structure relaxed from parallel spins. With the full k-points, and relaxed only where that promised a gain, this state lies 0.2 meV per Mn below parallel spins. Relaxing this order promised next to no gain, so its structure is the one to which the parallel start relaxed. The gap depends on the order: in r²SCAN+U and on the same k-points, another state, with opposed spins and no net moment, has a gap that is 0.10 eV narrower. In the rougher runs, an opposed order at +1.4 meV per Mn has a gap in r²SCAN+U that is 0.22 eV wider than parallel spins'. The list leaves out further states, from +0.2 up."]}}